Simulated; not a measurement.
{"formula": "ZrCoP", "space_group": "Pnma", "property": "barrier to an atom's migration", "of": {"atom": "Co", "mechanism": "interstitial", "path": "the easiest"}, "method": {"name": "r²SCAN in a supercell, on paths from nudged elastic bands in the learned potential PET-MAD", "program": "The DFT code, with UPET 0.3.1 and ASE 3.30 for the paths", "known_error": ""}, "notes": ["The barrier is the least energy, above the lowest form of one isolated interstitial, at which the hops that were found join into an endless path. The energy to make the interstitial, its binding to other defects, and zero-point motion are left out.", "The supercell has 48 atoms and repeats every 9.5 Å, with the crystal's lattice held. The interstitial is neutral, since the crystal is a metal.", "The potential's own figures and the hops' lengths come from structures that the learned potential PET-MAD relaxed and DFT didn't. The potential was trained on r²SCAN.", "The search follows a limited number of forms and hops, and can miss a lower path.", "Fixed settings of the search for hops, unless a run says otherwise: BFGS relaxes the defect's forms to 0.015 eV/Å or for 150 steps, whichever comes first. Each hop is first relaxed halfway along, in up to 5 of the roomiest ways past the atoms in between. Only hops that may bear on a barrier, and a few more, get a band, by one of those ways. Another way gets one only if its middle lies below that band's top, so a lower way can be missed. A band starts with 5 to 9 images between its ends, and has springs of 1 eV/Å² and the improved tangent. FIRE moves it to 0.3 eV/Å or for 25 steps, and then, with its top image climbing and looser limits for the others, to 0.04 eV/Å or for 80 steps. A band that passes a resting place is split there. A top image that hasn't settled is then moved on its own, by BFGS. A hop is given up if its ends relax to other places, if over 0.12 eV/Å is left on its top image, or if an atom jumps over 2.2 Å between images. In a larger cell BFGS relaxes each form and saddle to 0.01 eV/Å or for 110 steps, with a saddle kept from moving along its unstable mode, or along its band if none is found. It counts as lost there if its fastest atom's distance to one of its 4 nearest neighbours changes by over 0.3 Å. Any band still running 120 minutes into the search is stopped, and so is any relaxation at 180 minutes.", "Fixed settings of the denser bands in PET-MAD: up to 12 hops that still have no saddle, and may decide the easiest path or the barrier that was asked for, get such bands from two starts, and keep the lower. Those have 7 to 35 images between their ends, whatever number the run has set, and springs of 5 eV/Å². FIRE moves them whole for up to 250 steps, and only then do their top images climb, by BFGS. They are given up 220 minutes into the search, and in this potential the search's other two limits on time are 180 minutes longer than usual.", "Fixed settings of DFT's correction of a hop: it takes up to 10 quasi-Newton steps, which start from the potential's force constants and move no atom over 0.2 Å. They end once the next is predicted to change the energy by under 0.02 eV, or 0.06 after the last that is allowed, and that change is added. A saddle whose first forces reach 0.15 eV/Å (rms) is also tested by a step off it, if any step is left."], "caution": "Some of these results are doubtful; see the notes after them.", "structure": {"cell": {"a": 6.317, "b": 3.685, "c": 7.109}, "sites": [["Zr", "4c", 0.0174, 0.25, 0.1843], ["Co", "4c", 0.137, 0.25, 0.5605], ["P", "4c", 0.276, 0.25, 0.8889]], "relaxed_in": "r²SCAN", "starting_structure": "a calculated one from the Materials Project"}, "values": {"barrier_eV": 1.68, "path_crosses_the_crystal": "along a", "hops_calculated_in_DFT": [{"between": "form A and form B", "length_Å": 2.11, "saddle_above_the_lowest_form_eV": 1.68}, {"between": "form A and form B", "length_Å": 2.99, "saddle_above_the_lowest_form_eV": 1.7}, {"between": "form A and form A", "length_Å": 3.36, "saddle_above_the_lowest_form_eV": 1.7}, {"between": "form B and form B", "atoms_move_in_step": false, "atoms_move_by_Å": [2.94, 2.93], "saddle_above_the_lowest_form_eV": 1.7}, {"between": "form B and form B", "length_Å": 3.68, "direction": "along b", "saddle_above_the_lowest_form_eV": 1.73}, {"between": "form A and form B", "atoms_move_in_step": false, "atoms_move_by_Å": [3.7, 1.72], "saddle_above_the_lowest_form_eV": 1.73}, {"between": "form A and form A", "length_Å": 3.68, "direction": "along b", "saddle_above_the_lowest_form_eV": 1.78}, {"between": "form A and form B", "length_Å": 4.24, "saddle_above_the_lowest_form_eV": 1.78}, {"between": "form A and form B", "atoms_move_by_Å": [1.96, 1.72], "saddle_above_the_lowest_form_eV": 2.31}], "energy_above_the_lowest_form_eV": {"form A": 0.0, "form B": 0.69}, "neighbours_of_the_moving_atom": {"at_the_limiting_saddle": "1 P at 1.94 Å and 3 Zr at 2.32 to 2.71 Å", "nearest_other_atom_there": "Co at 2.11 Å", "nearest_P_there_had_they_not_moved": "1.04 Å"}, "by_the_learned_potential_alone": {"barrier_without_size_correction_eV": 1.28, "energies_along_the_limiting_hop_without_size_correction_eV": [0.0, 0.64, 1.28, 0.98, 0.47, 0.29, 0.27], "limiting_hop_bows_by_Å": 0.5}}, "ground_state": {"method": "r²SCAN", "program": "dft", "energy_above_hull_meV_per_atom": 0, "magnetic_order": "none"}, "notes_on_the_results": {"notes": ["As the potential relaxes it in this supercell, without DFT, the interstitial can rest in several forms. Form A is at (0.12, 0.75, 0.17), with 1 P at 2.08 Å, 2 Zr at 2.25 Å and 2 Co at 2.18 to 2.52 Å. Form B, which is 0.25 eV higher, is at (0.11, 0.25, 0.83), with 1 P at 2.02 Å, 3 Zr at 2.30 to 2.54 Å and 1 Co at 2.27 Å.", "The path also needs 1 other kind of hop, with a lower saddle, which this calculation left to the potential.", "The barrier isn't corrected for the strain between the defect and its periodic copies, which is often worth 0.1 eV. The potential's correction, from a cell of 288 atoms (16.3 Å), wasn't applied, since the potential misses r²SCAN's energy for a form or saddle here by over 0.2 eV. With the larger cell's energies, the potential's own barrier would go from 1.28 to 1.18 eV. No elastic band was run there, and its forms and saddles were only relaxed again, so one of them may have turned into another.", "On the potential's interstitial and saddle, r²SCAN found forces of 0.22 eV/Å (rms). Relaxing them in r²SCAN moved atoms by up to 0.12 Å. That took 1 step for the interstitial and 1 step for the saddle.", "Of 22 candidate hops, the potential has a finished band for 20. The search dropped 2 of the 22 beforehand, for lying over about 5 eV halfway or for sliding to another resting place. With no correction for the cell's size, it has the limiting hop's top at 1.28 eV. The lowest hop that this calculation left to the potential is one from form A to form B, of 1.42 Å along a, with its top at 0.65 eV.", "By the potential alone, on structures that it relaxed and with its size corrections, joining hops into one network in the ab plane takes 0.22 eV more than its own easiest path.", "Joining hops into one network in all three directions takes 1.70 eV, by a calculation that rests partly on structures which only the potential relaxed.", "In the supercell the potential has 1.28 eV for the saddle that limits its own easiest path, and on the same structures, with no atom moved, a second potential, PET-OMat, has 1.31 eV."]}, "run_times": {"this_property": ["The learned potential PET-MAD, relaxations and nudged elastic bands for an interstitial's hops, then single points of the smaller cell in PET-OMat (49 atoms, at least 20 paths, minima and saddles relaxed again with 289 atoms): 3.7 h on 16 vCPUs (AMD EPYC).", "The learned potential PET-MAD, finite-difference Hessian to precondition DFT's steps, 11 runs (49 atoms): 34 to 53 s each on 4 vCPUs (AMD EPYC), summing to 8.3 min.", "r²SCAN single point, 39 runs (49 atoms, 105 k-points): 45 s to 3.5 min each on 16 vCPUs, summing to 60 min.", "Together these used 75 vCPU-hours."]}}